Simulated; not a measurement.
{"formula": "TmMoO4F", "space_group": "C2/m", "property": "point defect", "of": {"defect": "Cl on O's site", "site": ["O", "4i", 0.2605, 0, 0.4548]}, "method": {"name": "HSE06 supercell at one k-point, with the atoms held where r²SCAN left them after a search in PBEsol, and corrected for its size", "program": "VASP 6.6.1, with our DFT code for the band gap and the permittivities, and pydefect 0.10.1 for the correction"}, "notes": ["Only the nearest neighbours are listed, so longer bonds may be left out.", "In such a compound of Mo, HSE06's gap may be too wide as well as too narrow, and the levels' depths err with it.", "The remaining notes are on the crystal's structure and ground state.", "Tm is calculated as trivalent, with its 4f electrons held in the core, so their moment and levels are left out. Its PAW file is pslibrary's, regenerated with an added f projector that was set by agreement with VASP.", "Tm's empty 4f level may really lie below the conduction band, and narrow the gap.", "The gap in r²SCAN is usually too narrow, unless a real 4f level lies inside it."], "caution": "Some of these results are doubtful; see the notes after them.", "values": {"host_band_gap_eV": 5.22, "stable_charges": [1, 0], "transition_levels": [{"charges": "+1/0", "above_valence_band_eV": 3.46, "below_conduction_band_eV": 1.76}]}, "structure": {"cell": {"a": 9.344, "b": 7.185, "c": 6.868, "beta": 108.5}, "sites": [["Tm", "4i", 0.2017, 0, 0.1052], ["Mo", "4i", 0.3475, 0, 0.7195], ["O", "4i", 0.2605, 0, 0.4548], ["O", "4i", 0.4563, 0, 0.2215], ["O", "8j", 0.2094, 0.3082, 0.158], ["F", "4i", 0.0128, 0, 0.8287]], "relaxed_in": "r²SCAN", "starting_structure": "a calculated one from the Open Quantum Materials Database"}, "ground_state": {"method": "r²SCAN", "program": "our DFT code", "energy_above_hull_meV_per_atom": 28, "magnetic_order_without_4f_moments": "none"}, "notes_on_the_results": {"notes": ["Charges from +1 to −1 were calculated, in a supercell of 56 atoms whose images lie 9.7 Å apart. There, at one mean-value k-point, away from Γ, VASP relaxed 13 defect structures with PBEsol, and then, with r²SCAN, the best at each charge that the defect held. A relaxation stops, often at its first step in the second functional, once it is predicted to gain under 4 meV more in the first or 8 meV in the second, and that gain is counted. One that runs out of steps may have up to 50 meV left. The size correction (after Kumagai and Oba) uses a static permittivity of 7.5 to 9.8 by axis. Of three sites it is on the one that is lowest at a charge of +1, by 0.26 and 0.27 eV in PBEsol. Its other charges were started only there, and on another site its levels may differ.", "VASP then ran HSE06 on three of the defect's structures and on the perfect cell, with the atoms held. Those are the states that were stable in r²SCAN or might become so, and the hybrid hasn't tested any other charge. The valence-band top is the perfect cell's highest level, moved by r²SCAN's step from its k-point to the true top, and the gap of 5.2 eV is HSE06's by our DFT code. The 4f electrons of Tm are held in the core, so any band edge, level or trapping that they would bring is left out.", "As the Fermi level rises through the gap, the defect's charge goes from +1 to 0. (+1/0) lies 3.46 eV above the valence-band top and 1.76 eV below the conduction-band bottom. No negative state was found to be stable in the gap (though the crossing (0/−1) lies only 0.31 eV inside the conduction band).", "Counting from the valence-band top, the study from r²SCAN's energies, in the same gap, has (+1/0) at 3.61 eV.", "At a charge of +1, it has 1 Mo at 2.19 Å, 1 F at 2.56 Å and 1 Tm at 2.80 Å, where O had 1 Mo at 1.74 Å, 1 Tm at 2.29 Å and 1 F at 2.67 Å, and lies 0.4 Å off the site. At a charge of 0, with one unpaired electron and 83% of the atoms' spin on one Mo, it has 1 Mo at 2.28 Å, 1 F at 2.63 Å and 1 Tm at 2.73 Å, where O had 1 Mo at 1.74 Å, 1 Tm at 2.29 Å and 1 F at 2.67 Å, and lies 0.4 Å off the site.", "At a charge of −1, HSE06 leaves a force of 1.2 eV/Å, net of any in the perfect cell, on an atom of a localised state that misses being stable by 0.31 eV, so that state might gain up to some tenths of an eV by relaxing.", "The remaining notes are on the crystal's structure and ground state.", "The crystal lies 28 meV per atom above another structure of this formula, one from the Materials Project in space group P2_1/c."], "on_the_method": {"known_error": "Twenty donors' levels were 0.13 eV from measured ones on average, but the eight deeper than 0.1 eV were 0.3 off and the worst 1.2."}}, "run_times": {"this_property": ["Our DFT code, r²SCAN single point (14 atoms, 48 k-points): 11 s on 4 vCPUs (Intel Xeon).", "Our DFT code, HSE06 single point with band energies (14 atoms, 30 k-points, bands at 3 k-points): 58 s on 16 vCPUs (Intel Xeon).", "Our DFT code, r²SCAN single point with band energies (14 atoms, 105 k-points, bands at 4 k-points): 32 s on 4 vCPUs (Intel Xeon).", "Our DFT code, r²SCAN DFPT Γ-point phonons, permittivity and Born charges with their ground state (14 atoms, 48 k-points): 4.7 min on 16 vCPUs (AMD EPYC).", "pydefect, finite-size charge corrections, 13 runs: 2 to 3 s each on 4 vCPUs, summing to 27 s.", "Its runs, timed or not, include those on the perfect crystal, and the semilocal search for the defect's structures."]}}